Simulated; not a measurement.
{"formula": "La4N2Te2S", "space_group": "C2/m", "property": "shifts of the vibrations at Γ with pressure", "method": {"name": "harmonic modes at Γ, from force constants by displacements in r²SCAN+rVV10, in cells with 2% less and more volume, with the shape and atoms relaxed", "program": "The DFT code, with our own scripts for the modes and their slopes", "known_error": "In our tests on 14 insulators without moments, half of 62 measured slopes, all under 10 cm⁻¹ per GPa, were met within 0.4, and nine in ten within 1.1."}, "notes": ["A Grüneisen parameter is −d ln ν/d ln V, and a slope is that times the frequency over the bulk modulus, both at zero pressure and 0 K.", "In our tests, two codes' Grüneisen parameters differed by up to 0.15 for lines above 170 cm⁻¹, and mostly by up to 0.4 for those from 90 to 150, and none under 90 was compared. For a line near 90 cm⁻¹ that pressure softens fast, they were −5.9 and −4.4.", "Polar modes are taken at their transverse frequencies.", "The cell's angles change too, so the axes' changes needn't add up to the volume's.", "The values leave out spin–orbit coupling.", "The remaining notes are on the crystal's structure and ground state.", "Without spin–orbit coupling, a narrow gap in r²SCAN+rVV10 of a compound of Sb, Te, Hg or Tl can be too wide as well as too narrow."], "structure": {"cell": {"a": 15.764, "b": 4.182, "c": 7.666, "beta": 109.65}, "sites": [["La", "4i", 0.21, 0, 0.1558], ["La", "4i", 0.4636, 0, 0.2346], ["N", "4i", 0.3281, 0, 0.0208], ["Te", "4i", 0.1319, 0, 0.5364], ["S", "2a", 0, 0, 0]], "relaxed_in": "r²SCAN+rVV10", "starting_structure": "a calculated one from the Alexandria database"}, "values": {"highest_mode_slope_cm-1_per_GPa": 2.7, "highest_mode_gruneisen_parameter": 0.28, "least_gruneisen_parameter_of_modes_from_50_cm-1": 0.11, "modes": [{"frequency_cm-1": 69, "symmetry": "Bg", "allowed_in": "Raman", "gruneisen_parameter": 2.4, "slope_cm-1_per_GPa": 2.9, "kinetic_energy_and_motion": "Te 94%"}, {"frequency_cm-1": 75, "symmetry": "Au", "allowed_in": "infrared", "gruneisen_parameter": 2.2, "slope_cm-1_per_GPa": 2.8, "kinetic_energy_and_motion": "Te 50%, La 49%"}, {"frequency_cm-1": 75, "symmetry": "Bu", "allowed_in": "infrared", "gruneisen_parameter": 2.6, "slope_cm-1_per_GPa": 3.4, "kinetic_energy_and_motion": "La 52%, Te 43%"}, {"frequency_cm-1": 85, "symmetry": "Ag", "allowed_in": "Raman", "gruneisen_parameter": 1.0, "slope_cm-1_per_GPa": 1.5, "kinetic_energy_and_motion": "La 59%, Te 41%"}, {"frequency_cm-1": 90, "symmetry": "Bg", "allowed_in": "Raman", "gruneisen_parameter": 2.0, "slope_cm-1_per_GPa": 3.2, "kinetic_energy_and_motion": "La 94%"}, {"frequency_cm-1": 90, "symmetry": "Ag", "allowed_in": "Raman", "gruneisen_parameter": 2.0, "slope_cm-1_per_GPa": 3.2, "kinetic_energy_and_motion": "Te 97%"}, {"frequency_cm-1": 96, "symmetry": "Au", "allowed_in": "infrared", "gruneisen_parameter": 1.7, "slope_cm-1_per_GPa": 2.8, "kinetic_energy_and_motion": "La 76%, Te 21%"}, {"frequency_cm-1": 98, "symmetry": "Bu", "allowed_in": "infrared", "gruneisen_parameter": 1.5, "slope_cm-1_per_GPa": 2.6, "kinetic_energy_and_motion": "La 69%, Te 29%"}, {"frequency_cm-1": 103, "symmetry": "Ag", "allowed_in": "Raman", "gruneisen_parameter": 0.9, "slope_cm-1_per_GPa": 1.6, "kinetic_energy_and_motion": "La 96%"}, {"frequency_cm-1": 104, "symmetry": "Bu", "allowed_in": "infrared", "gruneisen_parameter": 2.1, "slope_cm-1_per_GPa": 3.9, "kinetic_energy_and_motion": "Te 67%, La 32%"}, {"frequency_cm-1": 112, "symmetry": "Bg", "allowed_in": "Raman", "gruneisen_parameter": 1.2, "slope_cm-1_per_GPa": 2.4, "kinetic_energy_and_motion": "La 100%"}, {"frequency_cm-1": 117, "symmetry": "Ag", "allowed_in": "Raman", "gruneisen_parameter": 1.6, "slope_cm-1_per_GPa": 3.4, "kinetic_energy_and_motion": "Te 58%, La 42%"}, {"frequency_cm-1": 155, "symmetry": "Ag", "allowed_in": "Raman", "gruneisen_parameter": 1.0, "slope_cm-1_per_GPa": 2.6, "kinetic_energy_and_motion": "La 97%"}, {"frequency_cm-1": 175, "symmetry": "Bu", "allowed_in": "infrared", "gruneisen_parameter": 2.55, "slope_cm-1_per_GPa": 7.8, "kinetic_energy_and_motion": "S 60%, La 38%"}, {"frequency_cm-1": 185, "symmetry": "Ag", "allowed_in": "Raman", "gruneisen_parameter": 0.78, "slope_cm-1_per_GPa": 2.5, "kinetic_energy_and_motion": "La 98%"}, {"frequency_cm-1": 186, "symmetry": "Bu", "allowed_in": "infrared", "gruneisen_parameter": 0.57, "slope_cm-1_per_GPa": 1.9, "kinetic_energy_and_motion": "La 68%, S 30%"}, {"frequency_cm-1": 230, "symmetry": "Au", "allowed_in": "infrared", "gruneisen_parameter": 1.74, "slope_cm-1_per_GPa": 7.0, "kinetic_energy_and_motion": "S 91%"}, {"frequency_cm-1": 234, "symmetry": "Bu", "allowed_in": "infrared", "gruneisen_parameter": 1.49, "slope_cm-1_per_GPa": 6.1, "kinetic_energy_and_motion": "S 90%"}, {"frequency_cm-1": 312, "symmetry": "Au", "allowed_in": "infrared", "gruneisen_parameter": 1.4, "slope_cm-1_per_GPa": 7.6, "kinetic_energy_and_motion": "N 94%; stretches La–N"}, {"frequency_cm-1": 346, "symmetry": "Ag", "allowed_in": "Raman", "gruneisen_parameter": 0.44, "slope_cm-1_per_GPa": 2.6, "kinetic_energy_and_motion": "N 97%; stretches La–N"}, {"frequency_cm-1": 354, "symmetry": "Bg", "allowed_in": "Raman", "gruneisen_parameter": 0.99, "slope_cm-1_per_GPa": 6.1, "kinetic_energy_and_motion": "N 100%; stretches La–N"}, {"frequency_cm-1": 414, "symmetry": "Bu", "allowed_in": "infrared", "gruneisen_parameter": 0.11, "slope_cm-1_per_GPa": 0.8, "kinetic_energy_and_motion": "N 89%; stretches La–N"}, {"frequency_cm-1": 475, "symmetry": "Bu", "allowed_in": "infrared", "gruneisen_parameter": 0.43, "slope_cm-1_per_GPa": 3.6, "kinetic_energy_and_motion": "N 94%; stretches La–N"}, {"frequency_cm-1": 545, "symmetry": "Ag", "allowed_in": "Raman", "gruneisen_parameter": 0.28, "slope_cm-1_per_GPa": 2.7, "kinetic_energy_and_motion": "N 97%; stretches La–N"}], "bulk_modulus_GPa": 57, "percent_change_of_axes_for_1_percent_of_volume": {"a": 0.41, "b": 0.26, "c": 0.33}}, "ground_state": {"method": "r²SCAN+rVV10", "program": "dft", "energy_above_hull_meV_per_atom": 0, "magnetic_order": "none"}, "notes_on_the_results": {"notes": ["A separate calculation of its harmonic spectrum, by frozen waves, found no imaginary mode at its own wavevectors."]}, "run_times": {"this_property": ["r²SCAN+rVV10 relaxation in a fixed cell, 7 runs (9 atoms, 160 k-points): from 11 s (1 step) to 23 s (5 steps) on 16 vCPUs (AMD EPYC), summing to 2.2 min.", "r²SCAN+rVV10 finite-difference Γ-point phonons with their ground state, 3 runs (9 atoms, 96 k-points): 85 s to 3.5 min each on 16 vCPUs (Intel Xeon), summing to 7.7 min.", "Together these used 2.6 vCPU-hours."]}}